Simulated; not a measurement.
{"fragment": "CH3Br", "formula": "CH3Br", "face": "Mo₃Si(110)", "about": "Part of a network of reactions for the thermal atomic layer deposition of Mo3Si on itself. The slab was cut from the crystal at rev-vdW-DF2's lattice (a = 4.891 Å), and is 6.7 Å thick, with its lowest 44% of atoms held and Si outermost. In rev-vdW-DF2 it had the lowest surface energy of 15 endings of 5 low-index faces that aren't polar, each in its smallest cell, at chemical potentials midway between those of the film's equilibria with its two neighbouring solids. In rev-vdW-DF2's tests of this slab with Cl, CO and an adatom, a finer k-mesh than the energies' moved an energy of adsorption by up to 0.008 eV (0.5%), a wider cell (where the site was the same) by 0.005 eV (0.3%), and more held layers by 0.05 eV (3.1%), where the percentages are of those energies' mean size.", "method": "Plane-wave PAW DFT. rev-vdW-DF2 made the structures and vibrations, from starts that learned potentials proposed, and r²SCAN+rVV10, optB88-vdW and RPBE are single points on those structures. optB88-vdW is close kin to rev-vdW-DF2, so their agreement shows little, and RPBE has no dispersion, so it binds large fragments too weakly. A star marks what is adsorbed. Each fragment is alone in its cell on a clean face, where a film that grows is crowded and rough. Energies are electronic, with no zero-point energy unless they say so. The slab is Mo48Si24, with its lowest 32 atoms held, in a cell of 1.35 nm² by 25 Å, with a dipole correction. Its k-mesh is 2×2 shifted for structures and 3×3 shifted for energies, which are extrapolated from a Gaussian smearing of 0.2 eV. Each energy had a search for lower electronic states. rev-vdW-DF2's also tested for a magnet, and the other methods have spin only where it found one. Free molecules and solids were relaxed in rev-vdW-DF2 too, in cells and meshes of their own, and each method has one cutoff for them and the slab. Atoms count as bonded within 1.22 times the sum of their covalent radii plus 0.1 Å, and hollows of different stacking aren't told apart. Wavenumbers are with the slab held still, so by the reduced mass the stretch of a bond to one of its atoms is too low, by up to about half where that atom is much the lighter.", "search": "The learned potential PET-MAD relaxed 40 starts, which were made by docking it at random sites. It then tried 16 changes to the lowest. Another learned potential relaxed 96 more starts. DFT relaxed 5 of the proposed structures.", "known_errors": ["Against 9 binding energies of H, O and small molecules on Ru, Rh and Ir, derived from measurements, the mean absolute error was 0.33 eV (29% of the mean size) in rev-vdW-DF2, 0.49 (43%) in r²SCAN+rVV10, 0.33 (29%) in optB88-vdW and 0.29 (25%) in RPBE. In rev-vdW-DF2, all of them were too strong. RPBE's error is mostly that of NH₃ and two alkanes, which it binds too weakly or not at all. In rev-vdW-DF2, 7 differences between them of over 0.2 eV (0.61 on average) were 25% off, and 100% had the right sign. So rev-vdW-DF2 missed our pass mark (0.2 eV and 25%, with differences under 50% off and 85% right in sign). Trends between faces are barely tested. No measured case had a halogen, a precursor or a large ligand, or was on Mo or a compound.", "A random 75 early fragments were searched again, about three times as hard and from another seed. In rev-vdW-DF2 that found a state over 0.1 eV lower (3% of a mean formation energy) in 6 of them, by at most 0.8 eV. The larger ones among them had had about 50 to 65 starts on PET-MAD, where later ones have 112."], "adsorption_energy_eV": {"reaction": "CH3Br(g) → CH3Br*", "rev-vdW-DF2": -0.6, "r²SCAN+rVV10": -0.64, "optB88-vdW": -0.62, "RPBE": -0.01, "range": "0.63 eV, 135% of their mean size (0.04 eV without RPBE)", "signs": "too near zero to tell"}, "formation_energy_eV": {"reaction": "CH4(g) + HBr(g) → CH3Br* + H2(g)", "rev-vdW-DF2": 0.16, "r²SCAN+rVV10": 0.2, "optB88-vdW": 0.11, "RPBE": 0.83, "range": "0.72 eV, 222% of their mean size (0.09 eV without RPBE)", "signs": "agree"}, "desorption": {"about": "Whole, by detailed balance with an ideal gas, assuming that every collision sticks with no barrier, on 15 sites a nm². It may react sooner. The adsorbate's atoms vibrate harmonically on a rigid slab, with imaginary modes and those under 50 cm⁻¹ raised to that, which understates the entropy of what is loosely bound.", "°C": [200, 300, 400], "rev-vdW-DF2_zero_point_change_on_adsorbing_eV": 0.02, "free_energy_of_adsorption_at_10_Pa_eV": {"rev-vdW-DF2": [0.52, 0.74, 0.96], "r²SCAN+rVV10": [0.48, 0.7, 0.92], "optB88-vdW": [0.5, 0.72, 0.93]}, "log10_rate_constant_per_s": {"rev-vdW-DF2": [9.5, 10.4, 11.0], "r²SCAN+rVV10": [9.0, 10.0, 10.7], "optB88-vdW": [9.2, 10.2, 10.8], "range": [0.5, 0.4, 0.3]}, "unbound_at_this_structure_or_too_weakly_bound_for_a_rate_in": ["RPBE"]}, "in_rev-vdW-DF2": {"bonded": "Br to 1 Mo", "bonds_to_the_slab_Å": {"Br5–Mo(s)": [2.77]}, "own_bonds_Å": {"C1–H2": 1.09, "C1–H3": 1.09, "C1–H4": 1.09, "C1–Br5": 1.98}, "bader_charge_e": 0.01, "bader_charges_e": {"C1": -0.03, "H2": 0.06, "H3": 0.06, "H4": 0.06, "Br5": -0.13}, "work_function_eV": {"clean": 4.7, "with_it": 4.16}, "d_band_centre_of_the_bonded_atoms_when_clean_eV": -0.28, "largest_move_of_a_slab_atom_Å": 0.13, "wavenumbers_cm-1": "36 48 60 96 131 147 523 906 912 1247 1399 1404 2974 3089 3103", "poses_and_their_eV_above_it_on_the_structures_mesh": [["Br to 1 Mo", 0.0], ["no bond to the slab", 0.26]], "structure_Å": "C1 0.00 0.00 3.23; H2 0.29 -1.03 3.02; H3 -0.21 0.17 4.29; H4 0.72 0.72 2.82; Br5 -1.71 0.34 2.27; Mo(s) -1.33 0.52 -0.46"}, "run_times": ["a search for a fragment's poses with the learned potential PET-MAD (77 atoms): 210 s on 16 vCPUs (AMD EPYC).", "relaxations with a learned potential, and not DFT (77 atoms): 18 s on one shared H100.", "rev-vdW-DF2 relaxation of a slab, 6 runs (72 to 77 atoms): 31 to 184 s each on 16 vCPUs (AMD EPYC).", "rev-vdW-DF2 single point on a slab, with a search for lower electronic states, 3 runs (72 to 77 atoms): 15 to 486 s each on 16 vCPUs (AMD EPYC).", "r²SCAN+rVV10 single point on a slab, with a search for lower electronic states, 2 runs (72 to 77 atoms): 108 to 323 s each on 16 vCPUs (AMD EPYC).", "optB88-vdW single point on a slab, with a search for lower electronic states, 2 runs (72 to 77 atoms): 43 to 59 s each on 16 vCPUs (AMD EPYC).", "RPBE single point on a slab, with a search for lower electronic states, 2 runs (72 to 77 atoms): 35 to 75 s each on 16 vCPUs (AMD EPYC).", "rev-vdW-DF2 force constants of an adsorbate by finite differences in the DFT code (77 atoms): 751 s on 16 vCPUs (AMD EPYC)."]}